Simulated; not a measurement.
{"formula": "SrCoTeO6", "space_group": "C2", "property": "relaxed structure and formation energy", "method": {"name": "r²SCAN+U (U = 2.3 eV on Co)", "program": "dft", "known_error": "On oxides and halides with a U in our tests, it missed measured formation enthalpies by 0.03 eV per atom and volumes by 1% on average. Its competing phases and elements may have used one too. Put on one zero, their energies agreed within 0.13 meV per atom in nine of ten, but about one magnetic run in fifty ended in another state."}, "notes": ["A learned potential took the relaxation's first steps, and DFT finished it. No distortion of lower symmetry was looked for, except any that an order of spins or orbitals brings, so the crystal may be unstable against one.", "The values with spin–orbit coupling rest on a further run, with no atom moved and the spins started along c. All the others leave it out.", "The hull is built from a list of measured and predicted phases of these elements, in the same method. Most of those were relaxed by a learned potential and then loosely by DFT, which in a few left the potential's cell as it was.", "The energies of the metals with a U, and of O₂, F₂ and Cl₂, each have a shift that is fitted to measured formation enthalpies.", "A label such as O1 counts that element's sites, in the structure's order.", "The crystal's structure is within 0.1 Å of space group P312.", "The formation energy is relative to fcc Sr (ferromagnetic in r²SCAN, unlike the real metal; the moments lower that metal by about 8 meV per Sr atom), Co's fitted energy, trigonal Te and O₂'s fitted energy.", "Our list of phases has no other structure of this formula, so none was compared.", "Its gap is called direct or indirect in the zone of the magnetic cell, which is twice as large as the crystal's primitive cell and folds its bands.", "In our tests on oxides, the gap in r²SCAN with a U missed measured ones by 0.5 eV on average, and was about as often too wide as too narrow.", "r²SCAN+U can choose the wrong magnetic order, or give one to a crystal that really has none.", "With a U, an order of the d orbitals can distort a crystal far more than it really does."], "caution": "Some of these results are doubtful; see the notes after them.", "values": {"formation_energy_eV_per_atom": -1.712, "energy_above_hull_meV_per_atom": 2, "band_gap_eV": 1.86, "gap_is_direct": true, "least_direct_gap_eV": 1.86, "density_g_per_cm3": 5.15, "volume_Å3_per_atom": 13.26, "magnetic_order": "antiferromagnetic", "kind_of_order_is_decided_in_this_method": false, "net_moment_μB_per_formula_unit": 0.0, "formation_energy_with_spin_orbit_eV_per_atom": -1.704, "band_gap_with_spin_orbit_eV": 1.85, "dimensions_of_bonding": 3, "is_polar": false, "nearest_neighbours_Å": {"Co–O": 1.84, "Te–O": 1.92, "Sr–O": 2.52}, "neighbours": {"Sr": "6 O (4 at 2.52 and 2 at 2.54 Å) [SrO₆ octahedron, angles 82 to 99°]", "Co": "6 O (2 at 1.84 and 4 at 1.90 Å) [CoO₆ octahedron, angles 80 to 100°]", "Te": "6 O (4 at 1.92 and 2 at 1.95 Å) [TeO₆ octahedron, angles 79 to 98°]", "O1": "1 Co at 1.90 Å, 1 Te at 1.92 Å (Co–O–Te 100°) and 1 Sr at 2.52 Å", "O2": "1 Co at 1.84 Å, 1 Te at 1.95 Å (Co–O–Te 100°) and 1 Sr at 2.54 Å", "O3": "1 Co at 1.90 Å, 1 Te at 1.92 Å (Co–O–Te 98°) and 1 Sr at 2.52 Å"}, "shortest_distances_of_other_pairs_Å": {"Sr–Co": 3.95}, "lowest_mixture_of_other_formulas": [{"formula": "SrTeO4", "space_group": "Pbcn", "share_of_atoms": 0.667, "formation_energy_eV_per_atom": -2.061, "structure_is_from": "the Materials Project"}, {"formula": "Co3O4", "space_group": "Fd-3m", "share_of_atoms": 0.259, "formation_energy_eV_per_atom": -1.309, "structure_is_from": "the Materials Project"}, {"formula": "O2", "share_of_atoms": 0.074}], "energy_above_that_mixture_meV_per_atom": 2}, "structure": {"cell": {"a": 5.056, "b": 8.673, "c": 5.443, "beta": 90.57}, "sites": [["Sr", "2a", 0, 0, 0], ["Co", "2b", 0, 0.6701, 0.5], ["Te", "2b", 0, 0.3322, 0.5], ["O", "4c", 0.1192, 0.5028, 0.6969], ["O", "4c", 0.1841, 0.8059, 0.697], ["O", "4c", 0.1941, 0.1877, 0.6987]], "relaxed_in": "r²SCAN+U (U = 2.3 eV on Co)", "before_relaxation": {"source": "a calculated one from the Alexandria database", "space_group": "P312", "cell": {"a": 5.094, "c": 5.485}, "sites": [["Sr", "1a", 0, 0, 0], ["Co", "1d", "1/3", "2/3", 0.5], ["Te", "1f", "2/3", "1/3", 0.5], ["O", "6l", 0.0081, 0.3867, 0.6993]]}}, "notes_on_the_results": {"notes": ["The lowest orders that were compared lie within 1 meV per magnetic atom of each other, so in this method the crystal would order only below about 10 K, if at all, unless other pairs of spins couple more strongly.", "The crystal's relaxation began in space group P312 with 9 atoms in the primitive cell, and didn't keep that symmetry.", "Through its 6 O, Sr shares corners with 6 Co and 6 Te. Through its 6 O, Co shares edges with 3 Te, and corners with 6 Sr. Through its 6 O, Te shares edges with 3 Co, and corners with 6 Sr.", "The relaxed crystal is itself among the listed phases, one from Alexandria.", "The magnetic order is undecided, since the lowest states are too close to rank with confidence.", "The gap depends on the order: in r²SCAN+U and on the same k-points, another state, with a net moment of 1.0 μB per formula unit, has a gap that is 0.08 eV narrower.", "Occupations of the d shells' natural orbitals, out of 1 for each spin, with U = 2.3 eV on Co: Co, majority 1.00 × 2, 0.99, 0.53, 0.51 and minority 0.99 × 2, 0.46, 0.36, 0.22.", "The electrons with a U may settle in several states, and this is the lowest that a search found in this cell. The orbitals with a U have less symmetry than the starting structure, and the atoms were free to follow."]}, "run_times": {"relaxation_and_ground_state": ["The learned potential PET-OMat, first guess at the structure, which DFT may not use (9 atoms): 11 s on 4 vCPUs (AMD EPYC).", "r²SCAN+U single point, 24 runs: from 6 s (9 atoms, 72 k-points, light settings) to 29 s (9 atoms, 240 k-points, spin-polarised, light settings) on 4 vCPUs (AMD EPYC), summing to 6.0 min.", "r²SCAN+U single point, 8 runs (spin-polarised): from 9 s (9 atoms, 294 k-points, light settings) to 22 s (36 atoms, 36 k-points, light settings) on 16 vCPUs (AMD EPYC), summing to 2.0 min.", "r²SCAN+U search for the lowest filling of the orbitals, 3 runs (spin-polarised, light settings): from 12 s (18 atoms, 12 k-points) to 1.7 min (9 atoms, 3×3×3 k-mesh) on 4 vCPUs (AMD EPYC), summing to 2.5 min.", "r²SCAN+U relaxation (9 atoms, 81 k-points, spin-polarised, 9 steps): 33 s on 4 vCPUs (AMD EPYC).", "r²SCAN+U relaxation, 8 runs (spin-polarised): from 11 s (9 atoms, 72 k-points, 4 steps) to 35 s (18 atoms, 72 k-points, 8 steps) on 16 vCPUs (AMD EPYC), summing to 2.6 min.", "r²SCAN+U single point with band energies, 2 runs (18 atoms, 180 k-points, spin-polarised): 23 s (bands at 5 k-points) and 33 s (bands at 78 k-points) on 16 vCPUs (AMD EPYC).", "r²SCAN+U single point with band energies (18 atoms, 32 k-points, bands at 10 k-points, spin-polarised): 28 s on 4 vCPUs (AMD EPYC).", "r²SCAN+U+SOC single point with band energies (18 atoms, 32 k-points, bands at 10 k-points): 76 s on 16 vCPUs (AMD EPYC).", "Together these used 2.5 vCPU-hours."]}}